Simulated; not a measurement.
{"formula": "Mn2Pd3CuIn2", "space_group": "R3m", "property": "orbital make-up of the electronic states", "method": {"name": "r²SCAN, with Löwdin's projections of the states", "program": "our DFT code", "known_error": "In our tests on 61 crystals, our DFT code and VASP agreed within 0.05 eV on a centre and 1 point on a share nine times in ten, but another choice of orbitals often changes a share by 10 to 60% of itself, and typically moves a centre by 0.1 eV, or by 0.3 for an early metal's d and 0.7 for a metal's p."}, "notes": ["Our DFT code projects the states on free atoms' orbitals, made orthogonal by Löwdin's method, and our own script averages over energy, so counts and shares are approximate.", "A shell's centre is the mean energy of the middle 80% of its filled states, over all its element's atoms, and its marks are the means around their 10% and 90% points. Its count includes its share of the bonds, so a formally empty shell has one too.", "Energies are from the Fermi level, and states are counted down to −12 eV, or −17 for In 5s and In 5p. A shell may have gaps between its marks, so its centre is a mean and needn't be a level. Weight in a distant band can pull a mark far out, and the centre too.", "Densities of states are of both spins, and are converged to about 5%, except beside narrow peaks and in dips. Those at the Fermi level are averaged over about 0.1 eV, so beside a steep edge they take in its tail.", "The rest of the states lies in shells that aren't named, such as most elements' outer s, or in no orbital, as between the atoms. Most metals' empty p shells aren't projected on, so their neighbours' counts and shares take in part of that weight.", "These states are calculated without spin–orbit coupling, which would split In 5p.", "The remaining notes are on the crystal's structure and ground state.", "r²SCAN can give a metal moments that are too large, or that the real one lacks, and can choose the wrong order."], "values": {"filled_shells": {"Mn 3d": {"electrons_per_atom": 5.4, "centre_eV": -3.4, "lower_mark_eV": -4.8, "upper_mark_eV": -1.7}, "Pd 4d": {"electrons_per_atom": 9.4, "centre_eV": -3.37, "lower_mark_eV": -4.9, "upper_mark_eV": -1.9}, "Cu 3d": {"electrons_per_atom": 9.8, "centre_eV": -3.2, "lower_mark_eV": -4.2, "upper_mark_eV": -2.4}, "In 5s": {"electrons_per_atom": 1.2, "centre_eV": -6.48, "lower_mark_eV": -8.4, "upper_mark_eV": -1.8}, "In 5p": {"electrons_per_atom": 2.6, "centre_eV": -3.37, "lower_mark_eV": -6.1, "upper_mark_eV": -0.5}}, "states_at_the_fermi_level_per_eV_per_atom": 0.33, "mean_states_per_eV_per_atom_in_ranges_from_the_fermi_level": {"−1.5 to 0 eV": 0.4, "−0.3 to 0 eV": 0.34, "0 to 0.3 eV": 0.36, "0 to 1.5 eV": 0.38}, "shares_at_the_fermi_level_percent": {"In 5p": 33, "Mn 3d": 21, "Pd 4d": 21, "In 5s": 5, "Cu 3d": 3, "the rest": 17}, "states_at_the_fermi_level_per_eV_per_atom_of_its_element": {"Mn 3d": 0.28, "Pd 4d": 0.18, "Cu 3d": 0.072, "In 5s": 0.067, "In 5p": 0.43}}, "structure": {"cell": {"a": 4.481, "c": 21.961}, "sites": [["Mn", "3a", 0, 0, 0], ["Mn", "3a", 0, 0, 0.4974], ["Pd", "3a", 0, 0, 0.1245], ["Pd", "3a", 0, 0, 0.6228], ["Pd", "3a", 0, 0, 0.8735], ["Cu", "3a", 0, 0, 0.3747], ["In", "3a", 0, 0, 0.2506], ["In", "3a", 0, 0, 0.7471]], "relaxed_in": "r²SCAN", "starting_structure": "a calculated one from the Materials Project"}, "ground_state": {"method": "r²SCAN", "program": "our DFT code", "energy_above_hull_meV_per_atom": 33, "magnetic_order": "ferromagnetic"}, "notes_on_the_results": {"notes": ["Within 1.5 eV of the Fermi level the density of states, per eV and atom and averaged over about 0.1 eV, is highest (0.54) at −1.05 eV. Within 1.5 eV of the Fermi level it is lowest (0.21) at −1.45 eV."]}, "run_times": {"this_property": ["Our DFT code, r²SCAN single point with density of states (8 atoms, 9×9×9 k-mesh, 17×17×17 k-mesh for the density of states, spin-polarised): 2.0 min on 16 vCPUs (AMD EPYC)."]}}